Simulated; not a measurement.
{"material": "amorphous SiO₂/largely crystalline HfO₂ with an oxide layer of 75% Lu and 25% Pm", "family": "dipole layers between amorphous silica and largely crystalline hafnia", "design": {"dopant": "Pm", "codopant": "Lu", "share": 75}, "added_cations_1e14_per_cm2": {"Lu": 5.44, "Pm": 1.81}, "method": "Learned potentials made this structure. NEP89 quenched the two films, and PET-MAD relaxed them, and then, with every mass set to 25 u, melted the middle of the stack at 5000 K, held it at 3200 K for 4.5 ps, cooled it to 1400 K in 9 ps and then to 100 K, and relaxed it. r²SCAN in our DFT code at 500 eV (PAW, Γ point, dipole correction) then relaxed it for up to 12 steps, towards 0.12 eV/Å. Atoms tagged 0 stayed where the potentials put them, and those tagged 2 moved as one body. The undoped stacks' and crystalline oxides' values were calculated beforehand in our DFT code, with the same PAW files. A threshold shift is the vacuum step of a blank, which is the same stack with a layer of HfO₂, less this stack's. The learned potential is poor for open 4f shells, so it melted La in place of Pm, and only the DFT relaxation tells the two apart. There Pm is trivalent, with its 4f electrons held in the core, so their levels are left out of the gap.", "check_against_measurements": "This method missed its check: for six elements, differences between mean shifts were 0.32 V off, where 0.25 was allowed and predicting no change gives 0.44. That supports a large change's direction, and not its size. The other quantities are unchecked. No measured shift was compared for Lu. No measured shift was compared for Pm.", "limits": "There is no silicon channel, gate metal or fixed charge, and the layer was put at the interface by hand. The potentials have no explicit long-range electrostatics. PET-MAD's energies favour large dipoles more than r²SCAN's do, so it probably exaggerates differences between layers. The slab's free faces can set its gap. The melt's height is fixed by an assumed volume for each oxide, which the added thickness mostly repeats.", "note": "This is one small glass. Its step scatters from glass to glass by 0.6 to 1.2 V, depending on the layer, so only the mean of many is a prediction. A state's shares are as our DFT code divides it among the atoms, and another division would give other shares.", "caution": "Some of these results are doubtful; see the notes after them.", "zero_of_the_shifts": "The blank only adds HfO₂ to HfO₂, which should shift nothing, yet its vacuum step lies 0.26 ± 0.05 V from that of the stack with no layer, for an unknown cause. So the zero of these shifts is unsure by about that much, and those from the blank were mostly more negative than the measured ones.", "threshold_shift_of_all_cells_V": {"mean": -0.288, "standard_error": 0.068, "cells": 128, "mean_from_the_stack_with_no_layer": -0.024}, "r2SCAN": {"vacuum_step_hafnia_less_silica_eV": -2.117, "slab_gap_eV": 3.304, "highest_filled_state_shares": {"Si": 0.03, "O": 0.94, "Hf": 0.01, "Lu": 0.02, "Pm": 0.01}, "lowest_empty_state_shares": {"Si": 0.0, "O": 0.41, "Hf": 0.56, "Lu": 0.02, "Pm": 0.0}, "threshold_shift_V": 0.609, "largest_force_left_eV_per_angstrom": 0.114, "dopants": {"Lu": {"effective_coordination_number": 5.28, "oxygen_bond_angstrom": 2.205, "share_of_its_oxygens_on_Si": 0.38, "share_of_its_oxygens_on_Hf": 0.69}, "Pm": {"effective_coordination_number": 5.09, "oxygen_bond_angstrom": 2.344, "share_of_its_oxygens_on_Si": 0.6, "share_of_its_oxygens_on_Hf": 0.5}}, "Si_O_Si_bridges": 41, "oxygens_on_one_Si": 14, "O_O_bonds": 0}, "structure_from_the_learned_potentials": {"cell_angstrom": [10.5, 10.5, 29.0], "elements": "Si O O O O O O Si O Si O O Si O Si Si O O O O O O O Si O Si Si Si O Si O O Si O Si O O O Si Si O O O O O O Si Si O O O O O O Si Si O O O O O Si Si O O O O Si O Si O Si O Hf Hf O Hf Hf Hf O O Hf Hf O O Hf Hf O Hf O O O O O O O Hf O Hf Hf O O O Hf O O O O O O Hf O O Hf O O O Hf O O O Hf O O O Hf O Hf O O O O O O O Hf Hf O Hf Hf O O O O O O Lu Lu O O Pm Lu Lu Pm O Lu O O O O O O O Lu", "tags": "00010101010100010110011010101001110000010110100111100011001011001011111012222121222122121121212221111221221122111111122222211221112121211221211111111111111111111111", "positions_angstrom": [[4.192, 7.309, 6.175], [10.113, 2.678, 6.851], [5.676, 0.878, 5.053], [4.675, 10.072, 14.949], [7.445, 2.252, 6.558], [2.385, 5.902, 10.554], [2.158, 2.069, 6.329], [3.933, 9.892, 13.461], [2.629, 6.923, 5.947], [1.873, 1.759, 12.492], [1.363, 6.406, 8.275], [4.218, 5.013, 12.026], [7.486, 5.762, 8.509], [6.693, 7.176, 8.396], [5.198, 10.013, 5.872], [8.386, 0.253, 9.723], [8.448, 8.192, 6.308], [7.747, 5.401, 10.061], [8.785, 6.005, 12.438], [10.499, 6.681, 5.908], [5.989, 3.708, 5.185], [3.655, 3.492, 9.99], [0.864, 8.118, 10.399], [3.377, 1.341, 7.125], [8.849, 7.812, 10.668], [1.363, 6.176, 6.647], [10.054, 8.819, 11.155], [5.959, 2.256, 5.935], [4.864, 10.081, 12.17], [1.162, 3.162, 7.011], [6.44, 9.789, 6.893], [5.95, 7.009, 17.984], [1.118, 6.583, 9.856], [9.677, 10.332, 10.641], [8.837, 1.728, 7.155], [5.156, 6.067, 5.815], [8.263, 9.516, 8.711], [6.666, 4.734, 7.555], [5.213, 7.354, 9.013], [5.176, 6.413, 16.667], [4.788, 8.552, 5.268], [0.462, 1.192, 13.016], [4.804, 5.911, 9.628], [4.737, 2.256, 7.035], [7.019, 0.122, 10.64], [1.644, 3.34, 8.566], [6.424, 5.077, 5.961], [6.09, 9.405, 11.31], [6.856, 8.535, 12.423], [0.271, 5.911, 14.326], [9.895, 3.627, 12.992], [8.926, 6.031, 7.826], [8.643, 1.626, 8.763], [3.774, 10.405, 6.541], [3.777, 4.028, 13.257], [9.627, 5.081, 13.499], [4.245, 7.67, 7.772], [7.83, 5.786, 5.46], [5.339, 8.526, 10.133], [1.404, 4.589, 6.324], [3.479, 5.042, 14.475], [8.915, 6.212, 10.841], [8.938, 6.659, 6.315], [8.978, 0.225, 6.543], [2.798, 0.587, 13.265], [2.813, 1.052, 8.622], [10.35, 5.687, 10.339], [2.522, 2.394, 9.558], [1.896, 1.726, 10.88], [3.756, 5.048, 10.505], [5.022, 3.07, 13.486], [8.029, 9.513, 7.101], [2.384, 3.203, 12.962], [9.627, 1.49, 23.521], [4.379, 9.323, 22.42], [0.881, 7.884, 23.944], [6.128, 1.488, 23.521], [7.905, 3.042, 18.629], [9.627, 6.739, 23.52], [5.079, 2.087, 16.125], [2.629, 8.207, 22.127], [7.877, 9.326, 22.423], [2.629, 6.736, 23.517], [1.256, 6.058, 16.87], [0.875, 5.444, 23.886], [0.878, 4.073, 22.418], [9.617, 5.716, 19.94], [7.873, 5.446, 23.893], [2.65, 0.172, 19.598], [0.96, 1.21, 19.426], [7.879, 2.638, 23.947], [10.077, 4.636, 18.325], [6.129, 2.959, 22.131], [4.105, 9.132, 20.33], [7.88, 7.888, 23.947], [4.378, 7.885, 23.946], [7.877, 4.076, 22.421], [5.956, 3.678, 19.089], [6.419, 0.585, 16.03], [6.206, 0.462, 19.686], [7.661, 9.534, 19.965], [2.628, 2.956, 22.126], [4.376, 2.635, 23.945], [3.679, 9.419, 16.749], [7.873, 0.197, 23.895], [9.616, 0.237, 21.936], [7.887, 1.544, 20.178], [6.815, 1.351, 17.932], [0.881, 2.635, 23.945], [2.624, 0.232, 21.935], [2.627, 7.661, 20.068], [0.388, 0.697, 15.677], [7.646, 1.727, 15.002], [0.837, 1.815, 17.274], [2.68, 0.608, 17.479], [1.139, 9.303, 20.402], [4.775, 4.871, 16.956], [0.879, 9.323, 22.419], [9.627, 8.211, 22.132], [6.124, 0.236, 21.935], [0.875, 0.194, 23.888], [4.378, 4.074, 22.418], [2.625, 5.482, 21.934], [1.511, 8.654, 15.882], [7.941, 4.242, 17.043], [6.128, 6.736, 23.52], [6.122, 5.485, 21.934], [1.75, 4.978, 18.626], [4.327, 1.341, 19.645], [3.405, 5.968, 19.358], [4.379, 0.194, 23.891], [0.781, 6.912, 19.322], [6.129, 8.21, 22.132], [8.08, 4.343, 20.262], [9.616, 5.486, 21.934], [9.565, 0.362, 19.696], [0.519, 8.037, 17.498], [9.628, 2.961, 22.132], [2.628, 1.487, 23.518], [9.722, 5.129, 16.369], [4.378, 5.443, 23.89], [9.749, 9.411, 18.274], [9.473, 1.741, 18.133], [0.895, 4.437, 20.368], [5.34, 9.823, 17.731], [2.27, 3.26, 17.838], [9.68, 2.118, 14.465], [4.398, 2.844, 17.879], [2.939, 8.612, 13.663], [8.479, 5.066, 14.688], [7.782, 7.73, 14.262], [2.296, 6.665, 14.887], [1.04, 9.842, 14.079], [6.273, 3.937, 15.11], [9.288, 7.166, 16.821], [6.247, 5.685, 19.65], [3.897, 7.404, 16.337], [0.096, 3.31, 16.008], [8.082, 6.855, 19.516], [7.491, 9.315, 15.957], [6.177, 6.482, 15.386], [2.492, 8.75, 18.363], [10.197, 8.825, 12.777], [7.696, 8.369, 17.957]]}, "structure_after_r2SCAN": {"cell_angstrom": [10.5, 10.5, 29.0], "elements": "Si O O O O O O Si O Si O O Si O Si Si O O O O O O O Si O Si Si Si O Si O O Si O Si O O O Si Si O O O O O O Si Si O O O O O O Si Si O O O O O Si Si O O O O Si O Si O Si O Hf Hf O Hf Hf Hf O O Hf Hf O O Hf Hf O Hf O O O O O O O Hf O Hf Hf O O O Hf O O O O O O Hf O O Hf O O O Hf O O O Hf O O O Hf O Hf O O O O O O O Hf Hf O Hf Hf O O O O O O Lu Lu O O Pm Lu Lu Pm O Lu O O O O O O O Lu", "tags": "00010101010100010110011010101001110000010110100111100011001011001011111012222121222122121121212221111221221122111111122222211221112121211221211111111111111111111111", "positions_angstrom": [[4.192, 7.309, 6.175], [10.113, 2.678, 6.851], [5.676, 0.878, 5.053], [4.74, 10.075, 14.921], [7.445, 2.252, 6.558], [2.388, 5.851, 10.552], [2.158, 2.069, 6.329], [3.996, 9.888, 13.44], [2.629, 6.923, 5.947], [1.96, 1.77, 12.488], [1.363, 6.406, 8.275], [4.284, 5.007, 11.982], [7.486, 5.762, 8.509], [6.693, 7.176, 8.396], [5.198, 10.013, 5.872], [8.418, 0.25, 9.72], [8.448, 8.192, 6.308], [7.748, 5.416, 10.069], [8.824, 6.031, 12.454], [10.499, 6.681, 5.908], [5.989, 3.708, 5.185], [3.691, 3.478, 9.953], [0.899, 8.095, 10.402], [3.377, 1.341, 7.125], [8.871, 7.819, 10.661], [1.363, 6.176, 6.647], [10.091, 8.81, 11.139], [5.959, 2.256, 5.935], [4.928, 10.082, 12.161], [1.162, 3.162, 7.011], [6.44, 9.789, 6.893], [6.091, 6.97, 17.85], [1.132, 6.556, 9.858], [9.734, 10.318, 10.603], [8.837, 1.728, 7.155], [5.156, 6.067, 5.815], [8.263, 9.516, 8.711], [6.666, 4.734, 7.555], [5.213, 7.354, 9.013], [5.287, 6.369, 16.552], [4.788, 8.552, 5.268], [0.547, 1.196, 13.01], [4.798, 5.904, 9.592], [4.737, 2.256, 7.035], [7.08, 0.102, 10.671], [1.644, 3.34, 8.566], [6.424, 5.077, 5.961], [6.149, 9.381, 11.317], [6.905, 8.521, 12.446], [0.299, 5.922, 14.328], [10.02, 3.646, 12.927], [8.926, 6.031, 7.826], [8.643, 1.626, 8.763], [3.774, 10.405, 6.541], [3.897, 4.054, 13.248], [9.691, 5.074, 13.467], [4.245, 7.67, 7.772], [7.83, 5.786, 5.46], [5.372, 8.508, 10.151], [1.404, 4.589, 6.324], [3.529, 5.081, 14.433], [8.924, 6.22, 10.841], [8.938, 6.659, 6.315], [8.978, 0.225, 6.543], [2.868, 0.583, 13.253], [2.813, 1.052, 8.622], [10.353, 5.679, 10.341], [2.536, 2.397, 9.546], [1.938, 1.735, 10.881], [3.778, 5.028, 10.478], [5.175, 3.154, 13.496], [8.029, 9.513, 7.101], [2.524, 3.183, 12.966], [9.745, 1.468, 23.476], [4.497, 9.301, 22.375], [0.999, 7.862, 23.899], [6.246, 1.466, 23.476], [7.972, 2.984, 18.596], [9.745, 6.717, 23.475], [5.196, 2.076, 16.084], [2.747, 8.184, 22.082], [7.995, 9.304, 22.378], [2.747, 6.714, 23.472], [1.363, 6.07, 16.838], [0.993, 5.421, 23.841], [0.996, 4.05, 22.373], [9.727, 5.676, 19.894], [7.991, 5.424, 23.848], [2.742, 0.146, 19.542], [1.043, 1.165, 19.392], [7.997, 2.616, 23.902], [10.227, 4.644, 18.275], [6.247, 2.936, 22.086], [4.236, 9.115, 20.292], [7.998, 7.865, 23.902], [4.496, 7.862, 23.901], [7.995, 4.053, 22.376], [6.031, 3.618, 19.058], [6.512, 0.571, 15.974], [6.267, 0.397, 19.626], [7.763, 9.495, 19.908], [2.746, 2.934, 22.081], [4.494, 2.613, 23.9], [3.762, 9.388, 16.697], [7.991, 0.174, 23.85], [9.734, 0.214, 21.891], [7.958, 1.503, 20.146], [6.925, 1.277, 17.884], [0.999, 2.612, 23.9], [2.742, 0.21, 21.89], [2.752, 7.635, 20.029], [0.435, 0.692, 15.653], [7.729, 1.766, 15.003], [0.919, 1.797, 17.236], [2.774, 0.592, 17.444], [1.273, 9.26, 20.365], [4.919, 4.824, 16.877], [0.997, 9.3, 22.374], [9.745, 8.188, 22.087], [6.242, 0.213, 21.89], [0.993, 0.171, 23.843], [4.496, 4.051, 22.373], [2.743, 5.46, 21.889], [1.616, 8.682, 15.883], [8.024, 4.272, 17.076], [6.246, 6.714, 23.475], [6.24, 5.463, 21.889], [1.863, 4.963, 18.583], [4.413, 1.319, 19.61], [3.537, 5.943, 19.305], [4.497, 0.171, 23.846], [0.901, 6.888, 19.307], [6.247, 8.187, 22.087], [8.191, 4.307, 20.214], [9.734, 5.464, 21.89], [9.632, 0.344, 19.651], [0.626, 8.016, 17.478], [9.746, 2.938, 22.087], [2.746, 1.464, 23.473], [9.81, 5.129, 16.336], [4.496, 5.42, 23.845], [9.858, 9.399, 18.232], [9.563, 1.732, 18.107], [1.013, 4.403, 20.326], [5.4, 9.797, 17.714], [2.358, 3.245, 17.792], [9.758, 2.151, 14.426], [4.471, 2.808, 17.831], [3.001, 8.609, 13.642], [8.553, 4.948, 14.664], [7.828, 7.671, 14.221], [2.351, 6.68, 14.856], [1.095, 9.842, 14.051], [6.403, 3.891, 15.145], [9.393, 7.175, 16.739], [6.36, 5.642, 19.536], [4.013, 7.375, 16.266], [0.179, 3.303, 15.986], [8.207, 6.806, 19.403], [7.517, 9.258, 15.857], [6.262, 6.383, 15.251], [2.609, 8.707, 18.325], [10.242, 8.82, 12.763], [7.818, 8.356, 17.882]]}, "notes_on_the_results": {"known_limit": "Where our DFT code holds a lanthanide's 4f shell in the core, it uses pslibrary's PAW files with an added f projector. That projector was set by agreement with VASP, so a repeat in VASP isn't wholly independent. "}, "run_times": ["melt and quench of 2 cells with the learned potential PET-MAD, 64 runs (164 atoms): 2,552 to 5,030 s each on 4 vCPUs (AMD EPYC, Intel Xeon).", "r²SCAN relaxation in our DFT code, 128 runs (164 atoms): 147 to 1,136 s each on 16 vCPUs (AMD EPYC, Intel Xeon).", "HSE06 single point in our DFT code, 4 runs (164 atoms): 464 to 1,301 s each on 16 vCPUs (AMD EPYC, Intel Xeon)."]}